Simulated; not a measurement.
{"formula": "CsCeAgSe3", "space_group": "P2_1/m", "property": "relaxed structure and formation energy", "method": {"name": "r²SCAN+rVV10", "program": "dft", "known_error": "On compounds with a large volume per atom in our tests, it missed measured formation enthalpies by 0.06 eV per atom and volumes by 1.7% on average. Its competing phases and elements may have used any of our builds. Put on one zero, their energies agreed within 0.13 meV per atom in nine of ten, but about one magnetic run in fifty ended in another state."}, "notes": ["A learned potential took the relaxation's first steps, and DFT finished it. No distortion of lower symmetry was looked for, except any that an order of spins or orbitals brings, so the crystal may be unstable against one.", "The hull is built from a list of measured and predicted phases of these elements, in the same method. Most of those were relaxed by a learned potential and then loosely by DFT, which in a few left the potential's cell as it was.", "In our tests the cohesive energies of 22 transition metals missed by 0.4 eV per atom on average, and a compound carries its elements' errors in proportion.", "A label such as Se1 counts that element's sites, in the structure's order.", "The formation energy is relative to bcc Cs, fcc Ag, fcc Ce and trigonal Se.", "r²SCAN leaves the 4f electron of trivalent Ce at the Fermi level, which can make an insulator a metal. A partly filled 4f shell has several states in r²SCAN, and a calculation can end in one that is up to 0.1 eV per atom above the lowest.", "r²SCAN+rVV10 puts Cu's and Ag's filled d levels too high, so such a compound's gap is typically 0.6 to 1.1 eV too narrow, and can close."], "caution": "Some of these results are doubtful; see the notes after them.", "values": {"formation_energy_eV_per_atom": -1.423, "energy_above_hull_meV_per_atom": 37, "cohesive_energy_eV_per_atom": 4.16, "band_gap_eV": 0.42, "gap_is_direct": false, "least_direct_gap_eV": 0.44, "density_g_per_cm3": 5.41, "volume_Å3_per_atom": 31.59, "magnetic_order": "none", "dimensions_of_bonding": 3, "is_polar": false, "nearest_neighbours_Å": {"Ag–Se": 2.65, "Ce–Se": 2.79, "Cs–Se": 3.63}, "neighbours": {"Cs": "7 Se (4 at 3.63, 2 at 3.70 and 1 at 3.76 Å)", "Ag": "4 Se (1 at 2.65, 2 at 2.70 and 1 at 2.73 Å), 2 Ag at 2.93 Å and 2 Ce at 3.45 Å [AgSe₄ tetrahedron, angles 106 to 115°]", "Ce": "6 Se at 2.79 to 2.90 Å and 2 Ag at 3.45 Å [CeSe₆ octahedron, angles 83 to 98°]", "Se1": "1 Ag at 2.65 Å, 2 Ce at 2.87 Å and 3 Cs (2 at 3.70 and 1 at 3.76 Å)", "Se2": "3 Ce (1 at 2.89 and 2 at 2.90 Å) and 2 Cs at 3.63 Å", "Se3": "3 Ag (2 at 2.70 and 1 at 2.73 Å), 1 Ce at 2.79 Å and 2 Cs at 3.63 Å"}, "lowest_mixture_of_other_formulas": [{"formula": "CsCeSe2", "space_group": "R-3m", "share_of_atoms": 0.311, "formation_energy_eV_per_atom": -2.023, "structure_is_by_analogy": true}, {"formula": "CsCe2Se6", "space_group": "Immm", "share_of_atoms": 0.3, "formation_energy_eV_per_atom": -1.599, "structure_is_by_analogy": true}, {"formula": "CsAg3Se2", "space_group": "C2/m", "share_of_atoms": 0.267, "formation_energy_eV_per_atom": -0.534, "structure_is_from": "the Materials Project"}, {"formula": "CsCe2Ag3Se5", "space_group": "Cmcm", "share_of_atoms": 0.122, "formation_energy_eV_per_atom": -1.33, "structure_is_by_analogy": true}], "energy_above_that_mixture_meV_per_atom": -9}, "structure": {"cell": {"a": 9.27, "b": 4.3, "c": 10.144, "beta": 110.37}, "sites": [["Cs", "2e", 0.2257, 0.25, 0.2625], ["Ag", "2e", 0.0775, 0.25, 0.5967], ["Ce", "2e", 0.6866, 0.25, 0.1552], ["Se", "2e", 0.1199, 0.25, 0.8692], ["Se", "2e", 0.5273, 0.25, 0.8543], ["Se", "2e", 0.7688, 0.25, 0.447]], "relaxed_in": "r²SCAN+rVV10", "before_relaxation": {"source": "a calculated one from the Alexandria database", "space_group": "P2_1/m", "cell": {"a": 9.49, "b": 4.357, "c": 10.326, "beta": 110.92}, "sites": [["Cs", "2e", 0.2208, 0.25, 0.2582], ["Ag", "2e", 0.0803, 0.25, 0.5969], ["Ce", "2e", 0.6831, 0.25, 0.1566], ["Se", "2e", 0.1282, 0.25, 0.8677], ["Se", "2e", 0.5274, 0.25, 0.8563], ["Se", "2e", 0.7719, 0.25, 0.4476]]}}, "notes_on_the_results": {"notes": ["With a gap as narrow as this crystal's, r²SCAN+rVV10 can put the wrong valley lowest, as it does in Ge.", "Through its 4 Se, Ag shares edges with 2 Ag and 2 Ce, and corners with 2 Ag (Ag–Se–Ag 106°) and 1 Ce. Through its 6 Se, Ce shares edges with 2 Ag and 4 Ce, and a corner with 1 Ag. That count leaves out Cs.", "The crystal lies 37 meV per atom above another structure of this formula, one built by analogy with a form of CsAgUSe₃, in space group Cmcm. That structure has a formation energy of −1.460 eV per atom and 30.3 Å³ per atom, and is listed with 12 atoms in its primitive cell. On its own mesh of k-points, that structure's gap is 0.9 eV in r²SCAN+rVV10 (a full calculation, which looks between those k-points, may find it up to 1 eV narrower, or closed).", "No moments survive from a start with parallel spins.", "The band gap is indirect, from Γ to the zone-boundary point k = (0.5, 0, 0). The least direct gap lies at a point near k = (0.05, 0, 0.25). Here k is in the reciprocal axes of the conventional cell.", "Its Ce comes out tetravalent, with no moment, which is doubtful in a compound without N, O, F or Cl: in our tests Ce was trivalent in all 30 such compounds that had a gap and a measured structure, though most of their formulas ask for that. So the real crystal, if it exists, may have moments on Ce, and then a narrower gap or none, whatever the method's usual error."]}, "run_times": {"relaxation_and_ground_state": ["The learned potential PET-MAD, first guess at the structure, which DFT may not use (12 atoms): 10 s on 4 vCPUs (AMD EPYC).", "r²SCAN+rVV10 single point (12 atoms, 24 k-points, spin-polarised): 37 s on 4 vCPUs (Intel Xeon).", "r²SCAN+rVV10 single point, 2 runs (12 atoms): 11 s (128 k-points) and 14 s (120 k-points) on 16 vCPUs (Intel Xeon).", "r²SCAN+rVV10 relaxation (12 atoms, 48 k-points, 5 steps): 12 s on 16 vCPUs (Intel Xeon).", "r²SCAN+rVV10 single point with band energies, 2 runs (12 atoms, 60 k-points): 16 s (bands at 70 k-points) and 24 s (bands at 119 k-points) on 16 vCPUs (Intel Xeon).", "Together these used 24 vCPU-minutes."]}}